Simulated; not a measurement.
{"formula": "Ta5RuPt4", "space_group": "P4/mmm", "property": "orbital make-up of the electronic states", "method": {"name": "r²SCAN, with Löwdin's projections of the states", "program": "our DFT code", "known_error": "In our tests on 61 crystals, our DFT code and VASP agreed within 0.05 eV on a centre and 1 point on a share nine times in ten, but another choice of orbitals often changes a share by 10 to 60% of itself, and typically moves a centre by 0.1 eV, or by 0.3 for an early metal's d and 0.7 for a metal's p."}, "notes": ["Our DFT code projects the states on free atoms' orbitals, made orthogonal by Löwdin's method, and our own script averages over energy, so counts and shares are approximate.", "A shell's centre is the mean energy of the middle 80% of its filled states, over all its element's atoms, and its marks are the means around their 10% and 90% points. Its count includes its share of the bonds, so a formally empty shell has one too.", "Energies are from the Fermi level, and states are counted down to −12 eV, or −17 for Ta 5d. A shell may have gaps between its marks, so its centre is a mean and needn't be a level. Weight in a distant band can pull a mark far out, and the centre too.", "Densities of states are of both spins, and are converged to about 5%, except beside narrow peaks and in dips. Those at the Fermi level are averaged over about 0.1 eV, so beside a steep edge they take in its tail.", "The rest of the states lies in shells that aren't named, such as most elements' outer s, or in no orbital, as between the atoms. Most metals' empty p shells aren't projected on, so their neighbours' counts and shares take in part of that weight.", "These states are calculated without spin–orbit coupling, which would split Pt 5d and Ta 5d."], "structure": {"cell": {"a": 2.825, "c": 20.13}, "sites": [["Ta", "1a", 0, 0, 0], ["Ta", "2g", 0, 0, 0.2027], ["Ta", "2g", 0, 0, 0.4067], ["Ru", "1d", 0.5, 0.5, 0.5], ["Pt", "2h", 0.5, 0.5, 0.1014], ["Pt", "2h", 0.5, 0.5, 0.3031]], "relaxed_in": "r²SCAN", "starting_structure": "a calculated one from the Alexandria database"}, "values": {"filled_shells": {"Ta 5d": {"electrons_per_atom": 4.0, "centre_eV": -2.76, "lower_mark_eV": -6.0, "upper_mark_eV": -0.5}, "Ru 4d": {"electrons_per_atom": 7.3, "centre_eV": -2.7, "lower_mark_eV": -4.7, "upper_mark_eV": -0.7}, "Pt 5d": {"electrons_per_atom": 8.8, "centre_eV": -4.39, "lower_mark_eV": -6.2, "upper_mark_eV": -2.2}}, "states_at_the_fermi_level_per_eV_per_atom": 0.66, "mean_states_per_eV_per_atom_in_ranges_from_the_fermi_level": {"−1.5 to 0 eV": 0.81, "−0.3 to 0 eV": 0.63, "0 to 0.3 eV": 0.71, "0 to 1.5 eV": 0.68}, "shares_at_the_fermi_level_percent": {"Ta 5d": 63, "Pt 5d": 15, "Ru 4d": 12, "the rest": 10}, "states_at_the_fermi_level_per_eV_per_atom_of_its_element": {"Ta 5d": 0.83, "Ru 4d": 0.81, "Pt 5d": 0.25}}, "ground_state": {"method": "r²SCAN", "program": "our DFT code", "energy_above_hull_meV_per_atom": 51, "magnetic_order": "none"}, "notes_on_the_results": {"notes": ["Within 1.5 eV of the Fermi level the density of states, per eV and atom and averaged over about 0.1 eV, is highest (1.04) at −1.30 eV. Within 1.5 eV of the Fermi level it is lowest (0.58) at +0.60 eV."]}, "run_times": {"this_property": ["Our DFT code, r²SCAN single point with density of states (10 atoms, 507 k-points, 2,116-point k-mesh for the density of states): 26 s on 16 vCPUs (AMD EPYC)."]}}